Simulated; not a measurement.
{"material": "amorphous Zr₃₉Te₆₁ oxide", "nominal_atomic_percent": {"O": 66.67, "Te": 20.33, "Zr": 13.0}, "how_its_cells_were_made": "The learned potential PET-MAD-S 1.6 cooled 6 melts of about 100 atoms (starting temperature 3200 to 3900 K) at 71 to 85 K/ps, with its pressure corrected to DFT's, to 45% of their starting temperature, and then to 300 K in a few ps. VASP, in r²SCAN+rVV10 without spin, then relaxed each glass's atoms and volume at 0 K. Springs kept the hot anions from pairing. So fast a quench leaves more disorder than a real glass has, and the composition may really crystallise or unmix.", "cell": "Number 3 of 6. One cell's values scatter about the glass's.", "atoms_in_the_cell": {"O": 68, "Te": 21, "Zr": 13}, "structure": {"method": "A learned potential's quench, last relaxed in r²SCAN+rVV10 by our DFT code.", "cubic_cell_side_angstrom": 11.648, "positions_angstrom": {"O": [[10.96, 3.43, 5.77], [7.97, 6.92, 5.13], [1.42, 7.0, 2.91], [7.2, 10.66, 0.4], [7.19, 3.25, 1.55], [2.38, 3.04, 0.14], [6.91, 8.84, 6.92], [6.77, 3.1, 4.24], [10.31, 6.04, 6.06], [3.26, 10.89, 1.37], [10.36, 8.49, 5.15], [0.97, 5.11, 4.41], [10.24, 2.35, 7.99], [1.91, 9.63, 7.41], [3.09, 0.36, 6.09], [7.84, 5.15, 11.41], [2.75, 5.59, 6.05], [5.31, 4.78, 1.06], [0.52, 0.52, 2.53], [0.75, 1.42, 5.1], [7.55, 9.4, 4.39], [7.41, 5.88, 2.5], [4.93, 10.54, 4.27], [4.92, 11.6, 10.99], [7.47, 7.96, 0.89], [7.59, 2.0, 10.95], [0.51, 4.74, 7.57], [8.58, 5.96, 7.88], [9.78, 9.57, 0.29], [1.04, 7.75, 5.79], [8.02, 3.48, 6.99], [9.66, 10.93, 2.81], [3.82, 6.97, 2.01], [3.05, 4.15, 2.67], [7.03, 0.47, 3.6], [10.36, 0.57, 0.37], [0.22, 0.03, 7.65], [1.03, 5.21, 0.92], [1.9, 8.41, 0.45], [4.54, 1.67, 3.44], [1.62, 7.06, 8.39], [4.73, 2.74, 9.99], [4.87, 2.16, 0.83], [9.71, 3.18, 0.5], [10.2, 11.06, 5.82], [5.25, 3.95, 6.85], [3.71, 7.81, 4.63], [9.37, 3.01, 2.95], [11.14, 9.22, 8.3], [5.29, 6.78, 10.95], [6.08, 7.77, 3.32], [0.88, 10.51, 10.12], [10.94, 8.09, 2.44], [6.71, 4.22, 9.26], [1.11, 10.34, 4.6], [4.88, 4.98, 4.11], [10.06, 6.05, 0.51], [3.44, 8.7, 9.79], [8.64, 10.4, 8.62], [6.2, 9.05, 9.66], [10.07, 5.66, 3.15], [7.34, 11.41, 6.24], [4.54, 9.72, 6.89], [9.07, 1.58, 5.16], [10.17, 4.73, 9.67], [4.88, 9.04, 1.05], [11.59, 7.52, 10.69], [5.39, 6.78, 6.27]], "Te": [[5.26, 11.01, 1.1], [6.5, 2.95, 7.95], [4.97, 7.69, 9.36], [6.94, 10.48, 7.88], [8.02, 7.73, 3.31], [1.24, 4.05, 5.99], [3.27, 10.94, 7.57], [8.67, 3.36, 4.63], [3.67, 1.62, 11.07], [5.52, 0.65, 4.72], [9.22, 6.11, 10.44], [1.5, 3.61, 1.69], [6.1, 5.22, 5.59], [10.95, 10.93, 9.17], [9.1, 7.38, 6.68], [8.66, 1.68, 0.88], [2.62, 7.39, 6.81], [10.98, 10.79, 1.48], [3.05, 8.91, 1.89], [1.76, 0.33, 3.97], [8.07, 9.21, 11.23]], "Zr": [[2.96, 6.09, 3.81], [5.52, 8.75, 5.2], [1.35, 8.51, 9.78], [5.72, 6.76, 1.31], [10.1, 4.35, 7.64], [5.36, 3.38, 2.65], [0.05, 9.67, 6.19], [8.98, 4.72, 1.72], [8.59, 11.13, 4.52], [11.31, 6.9, 4.14], [6.32, 3.59, 11.24], [0.23, 7.1, 1.03], [10.78, 1.37, 6.38]]}}, "density": {"method": "The volume that VASP's r²SCAN+rVV10 gave after the learned potential's quench.", "known_error": "It was 4% from the measured density (root mean square) in 45 oxide glasses and dense films.", "g_per_cm3": 5.21}, "thermal_conductivity": {"method": "Calculated by the harmonic theory of Allen and Feldman, in r²SCAN+rVV10 without spin, by our plane-wave PAW DFT code. That relaxed the cell's atoms again at its volume, to 0.003 eV/Å, and found its force constants by perturbation theory, at 500 eV and Γ. They were interpolated to 4×4×4 wavevectors, with the long-ranged forces of the Born charges. A mode's diffusivity sums its couplings to the others by the heat flux, and we gave that sum's delta function a Gaussian's standard deviation of 0.97 meV, which is four spacings of the lower half of the modes. The modes have Bose–Einstein statistics, and the structure is frozen at every temperature. Anharmonicity, the long free paths of sound waves, any electrons' heat and a film's interfaces are left out.", "known_error": "It usually reads low, and it failed its check on films. For about 55 bulk oxide glasses at room temperature, it gave a median 0.8 of the measured value, and 0.65 to 1.1 for eight in ten. About a quarter of those were measured as diffusivities, which we multiplied by our own heat capacities. For 19 oxide and nitride films the median was 0.8 too, but that range was 0.5 to 1.6, and it predicted the changes between one laboratory's films no better than assuming none. In–Zn and In–Ga–Zn oxides read 0.45 to 0.75, and no oxide of Hf or Zr could be checked. Other temperatures are nearly unchecked, and the cold values can be much lower still, as Si₃N₄'s was at 100 K.", "at_300_k_w_per_m_k": 0.548, "along_x_y_and_z_at_300_k_w_per_m_k": [0.56, 0.568, 0.517], "by_temperature_w_per_m_k": {"100 K": 0.291, "150 K": 0.388, "200 K": 0.459, "250 K": 0.511, "300 K": 0.548, "400 K": 0.596, "500 K": 0.624, "600 K": 0.64}}, "dielectric_response": {"method": "Perturbation theory in r²SCAN+rVV10 by our DFT code, on a shifted 2×2×2 mesh, with the ions' part from the harmonic modes at Γ. One soft mode can dominate that part in a cell.", "known_error": "These weren't themselves checked against measurements. In 356 oxide cells both constants were a median 2% above those of a method in VASP, whose static constant erred by about 25% against measured oxides. That one was 1.6 to 1.8 times too high for five of nine films with much La or Zr, and only 0.4 to 0.6 of the four highest measured constants, those of Nb₂O₅, SrTa₂O₆, LaLuO₃ and a bismuth borate.", "electronic_dielectric_constant": 4.32, "static_dielectric_constant": 17.0, "mean_born_charges_e": {"O": -2.24, "Te": 4.05, "Zr": 5.17}}, "run_times": ["r²SCAN+rVV10 relaxation, perturbation theory with a field and Allen–Feldman sums in our DFT code (102 atoms): 839 s on 16 vCPUs (AMD EPYC)."]}